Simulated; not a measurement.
{"formula": "Ti2FeIr9", "space_group": "P4/mmm", "property": "magnetocrystalline anisotropy and orbital moments", "method": {"name": "r²SCAN with spin–orbit coupling, in the projected form, by second variation, summed by tetrahedra", "program": "dft", "known_error": "On 20 ferromagnetic metals in our tests, given their measured structures and orders, it had the measured easy direction for 16 and the anisotropy constant within a factor of two for 10, but another order can reverse its sign. r²SCAN has no unique form for spins that can tilt. On 60 random magnets with small cells, in the DFT code but with smearing, older PAW data and coarser k-meshes, the spin–orbit part in its multicollinear form, which we trust less, differed from the projected form's by a median of 21%, and had the other sign for 6. In the projected form, second variation came within 10% of self-consistent runs for 56 of the 58 of those that had both."}, "notes": ["With so heavy an element, second variation can be a third off a self-consistent result.", "The anisotropy is for 0 K, and includes the dipolar energy. We haven't tested the orbital moments against measurements.", "An element's sites are numbered as they come in the structure.", "The remaining notes are on the crystal's structure and ground state.", "r²SCAN puts the magnetic metals Cr, Fe and Co too low in energy beside many of their compounds, so one that has been made can seem unstable, most of all where that element is among its competing phases.", "r²SCAN can give a metal moments that are too large, or that the real one lacks, and can choose the wrong order."], "values": {"anisotropy_constant_MJ_per_m3": -5.39, "anisotropy_energy_meV_per_magnetic_atom": -5.7, "easy_plane_at_right_angles_to": "c", "direction_is_clear_of_the_k_point_error": true, "field_that_turns_it_out_of_the_plane_T": 60, "spin_magnetisation_T": 0.22, "orbital_moments_μB": {"spins along c": {"Ti": 0.005, "Fe": 0.086, "Ir1": -0.027, "Ir2": 0.005, "Ir3": 0.008, "Ir4": 0.0}, "spins along a": {"Ti": 0.001, "Fe": 0.082, "Ir1": -0.028, "Ir2": 0.007, "Ir3": 0.003, "Ir4": -0.003}}}, "structure": {"cell": {"a": 3.837, "c": 11.509}, "sites": [["Ti", "2g", 0, 0, 0.3321], ["Fe", "1a", 0, 0, 0], ["Ir", "1c", 0.5, 0.5, 0], ["Ir", "2e", 0, 0.5, 0.5], ["Ir", "2h", 0.5, 0.5, 0.3327], ["Ir", "4i", 0, 0.5, 0.1645]], "relaxed_in": "r²SCAN", "starting_structure": "a calculated one from the Alexandria database"}, "ground_state": {"method": "r²SCAN", "program": "dft", "energy_above_hull_meV_per_atom": 11, "magnetic_order": "ferromagnetic"}, "notes_on_the_results": {"notes": ["Spin–orbit coupling is added to the collinear state by second variation. In r²SCAN the spin moments within atomic spheres are Fe 3.23, Ir1 0.08, Ir2 −0.03, Ir4 0.10 μB.", "The spins lie in the plane at right angles to c. Along c they cost 5.70 meV per magnetic atom more, so K = −5.39 MJ/m³, to within about 0.24 from the k-points and how they are summed.", "In meV per magnetic atom, the energy along a less that along c is made of −5.40 from spin–orbit coupling in second variation with smearing, −0.25 from removing the smearing and −0.05 from the dipolar fields between the atoms (without a sample's shape). Half the change in each element's spin–orbit energy is Ti +0.00, Fe +0.40, Ir −5.36. That splits what two elements cause together equally between them, and would add up to the first part if second order were exact.", "Orbital moments are means over a site's atoms, projected on orthogonalised (Löwdin) atomic orbitals, in second variation, and positive where parallel to the atom's spin.", "As a magnet it has no easy axis, and so no magnetic hardness.", "The dipolar part is summed over the spin density of the run without spin–orbit coupling. It leaves out each atom's field on itself, taking an atom to be all the points that lie nearest to it.", "In its projected form, r²SCAN sees the spin density only along the direction that is being tested, so a tilt of the spins away from that direction has no exchange field.", "The finest k-mesh has 2,304 points. The directions' energies are summed on it by tetrahedra, which have no smearing but converge more slowly with the k-mesh. The density, the spin and orbital moments and the elements' shares have a Gaussian smearing of 0.1 eV. The PAW data and the cutoff, of 627 eV, are the defaults of the DFT code."]}, "run_times": {"this_property": ["r²SCAN single point (12 atoms, 288 k-points, spin-polarised): 33 s on 4 vCPUs (Intel Xeon).", "NumPy and SciPy, dipolar sum over the spin density: 7 s on 4 vCPUs (Intel Xeon).", "r²SCAN single point with force-theorem magnetic anisotropy, continued from the converged state (12 atoms, 288 k-points, 2,304-point k-mesh for the non-self-consistent bands, spin-polarised): 5.5 min on 4 vCPUs (Intel Xeon).", "Together these used 25 vCPU-minutes."]}}